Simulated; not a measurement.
{"property": "migration barrier, by several methods", "host": "ZnSe", "host_structure": "zinc-blende", "defect": "interstitial Au", "charge": 1, "unpaired_electrons": 0, "definition": "The highest point of the lowest path that was found on which the guest can travel without end in at least one direction, counted from the defect's lowest form (a form is a relaxed local minimum), at a fixed charge and spin. As for diffusion in equilibrium, the path needn't pass through that form, though a guest that starts there has to get out of it first. The guest may take a host atom's site while that atom stays beside it (within 3.3 Å for the lowest form, unless the path has a lower one, and about 4.7 Å on the way, or 0.3 Å more in the larger cell). It leaves out the energy to form the defect, and any trapping at others. That path is r²SCAN's, for travel in all three dimensions. A rough first look in r²SCAN tried the charges +3, +1, 0 and −1, and set aside +3, for which it had no lowest form that held its carriers. This one was taken as the lowest of the rest over part of the gap. It needn't be the stable one at a given Fermi level.", "in_every_method": "The structures are r²SCAN's, in fixed supercells on the host's r²SCAN lattice, and the other methods' values are at those. A method shares the doubts of those that it builds on. There is no zero-point, thermal or spin–orbit term, and the two functionals have no added dispersion term. The values are for supercells with no spin polarisation, and a state with opposite moments on two parts of the defect can be lower. A charged cell has a uniform background, and no correction, which would nearly cancel in a barrier.", "check_against_measurements": "Only the two functionals were set against measurements of anything like this defect. The search can miss a lower form or path, which no later method would mend, and a measured barrier can include trapping or be along a harder direction.", "methods": [{"method": "r²SCAN", "program": "dft", "how": "Plane-wave PAW DFT, on the host's r²SCAN lattice, with the supercell fixed and all atoms free. Forms were relaxed from many starts and joined by climbing-image elastic bands, in r²SCAN at 420 eV, in 64 sites with 2×2×2 k-points. The search then went on from its low forms and hops in 128 sites with one mean-value k-point. In all it took 65 relaxations and 48 bands in r²SCAN. r²SCAN's barrier is from single points on the deciding structures, at 520 eV with 2×2×2 k-points. Those runs were made earlier, and aren't among the times below.", "known_error": "It missed 10 loosely measured barriers of interstitials, most in nitrides, by 0.43 eV on average (at worst 1.15 too low).", "barrier_eV": 0.36}, {"method": "HSE06", "program": "dft", "how": "r²SCAN's value, plus the change from r²SCAN to HSE06 in self-consistent single points, in 64 sites at 520 eV with 2×2×2 k-points.", "known_error": "With its own structures it did about as well as r²SCAN on those.", "barrier_eV": 0.27}, {"method": "RPA+ on r²SCAN's orbitals", "program": "dft", "how": "r²SCAN's value, plus the change from r²SCAN to exact exchange with random-phase correlation and a local short-range correction, evaluated once on r²SCAN's orbitals. That is for the whole cell of 64 sites at 500 eV, without the cores' correlation, at the one k-point (½, ½, 0).", "known_error": "It wasn't checked on this sort of defect, and was no nearer than r²SCAN to other guests' measured barriers. Another k-point moved its change by up to 0.24 eV in a test with a small gap, and by 0.03 or less in four others.", "barrier_eV": 0.3, "each_run_with_its_scf": ["43.0 minutes on 32 vCPUs, with 26 GiB", "35.7 minutes on 32 vCPUs, with 26 GiB"]}, {"method": "RPA+ on HSE06's orbitals", "program": "dft", "how": "HSE06's value, plus the change from HSE06 to exact exchange with random-phase correlation and a local short-range correction, evaluated once on HSE06's orbitals. That is for the whole cell of 64 sites at 500 eV, without the cores' correlation, at the one k-point (½, ½, 0).", "known_error": "It wasn't checked on this sort of defect, and was no nearer than r²SCAN to other guests' measured barriers. Other k-points moved its change by up to 0.05 eV in five hops in Si and Ge.", "barrier_eV": 0.3, "each_run_with_its_scf": ["41.1 minutes on 32 vCPUs, with 33 GiB", "60.8 minutes on 32 vCPUs, with 33 GiB"]}, {"method": "CCSD(T) embedded in RPA+", "program": "dft", "how": "The value in RPA+ on HSE06's orbitals, plus the change when coupled cluster with singles, doubles and perturbative triples replaces it for a region around the defect, in the same cell and at the same k-point. It keeps about 8 to 11 virtual natural orbitals for each occupied one, with an MP2 correction for more. The rest of the crystal stays in RPA+.", "known_error": "It wasn't checked on this sort of defect, and was no nearer than r²SCAN to other guests' measured barriers. A larger region or more virtual orbitals moved it by up to 0.03 eV in five simple closed-shell hops.", "why_null": "It wasn't run, since a region of whole shells, with all the nearest neighbours of the atoms that change, would have over about 48 occupied orbitals, the limit that was set for these machines' memory.", "barrier_eV": null}], "structures": {"about": "r²SCAN's places in the smaller cell, in Å, of the atoms near the change, at the minimum and then at the saddle, where like atoms are paired by nearness. The saddle needn't lie beside the minimum, so the arrows needn't show a single hop, and an atom's periodic image may be nearer to the guest than the place that is shown.", "unit_cell_ang": [[5.666, 0.0, 0.0], [0.0, 5.666, 0.0], [0.0, 0.0, 5.666]], "supercell_ang": [[0.0, -11.332, 0.0], [-11.332, 0.0, 0.0], [0.0, 0.0, -11.332]], "atoms": ["Au 0.00 0.00 0.00 → 1.32 -1.32 -0.05", "Zn -0.01 0.02 -2.42 → -0.11 0.11 -1.68", "Se -1.56 1.56 -3.15 → -1.49 1.49 -3.02", "Se 1.53 -1.53 -3.15 → 1.40 -1.40 -3.03", "Se -1.70 -1.69 0.08 → -1.50 -1.41 -0.15", "Se 1.69 1.71 0.08 → 1.41 1.50 -0.15", "Zn 0.00 -2.92 1.38 → -0.11 -2.94 1.37", "Zn 2.93 0.01 1.38 → 2.95 0.11 1.37", "Zn 2.84 -2.84 -1.49 → 2.87 -2.87 -1.60", "Se 1.41 -1.41 2.71 → 1.41 -1.41 2.77", "Se 1.39 -4.24 -0.13 → 1.40 -4.30 -0.13", "Se 4.24 -1.39 -0.13 → 4.30 -1.40 -0.13", "Zn -2.95 0.01 1.37 → -2.87 0.04 1.30", "Zn -0.01 2.95 1.37 → -0.04 2.87 1.30"]}, "run_times": ["r²SCAN single point, in the DFT code, 2 runs (65 atoms): 34 to 36 s each on 16 vCPUs (AMD EPYC).", "HSE06 single point, in the DFT code, 2 runs (65 atoms): 210 to 211 s each on 16 vCPUs (AMD EPYC).", "RPA+ single point on r²SCAN's orbitals, in the DFT code, 2 runs (65 atoms): 2,143 to 2,579 s each on 32 vCPUs (AMD EPYC).", "RPA+ single point on HSE06's orbitals, in the DFT code, 2 runs (65 atoms): 2,467 to 3,649 s each on 32 vCPUs (AMD EPYC)."]}